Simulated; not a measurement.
{"step": "BHCl2* → BCl2* + H*", "face": "Rh(211)", "about": "Part of a network of reactions for the thermal atomic layer deposition of Rh on itself. The slab was cut from the crystal at rev-vdW-DF2's lattice (a = 3.811 Å), and is 8.4 Å thick, with its lowest 50% of atoms held. It has (111) terraces three atoms wide, between (100) steps. In rev-vdW-DF2's tests of this slab with Cl, CO and an adatom, a finer k-mesh than the energies' moved an energy of adsorption by up to 0.02 eV (1.3%), a wider cell (where the site was the same) by 0.006 eV (0.4%), and more held layers by 0.03 eV (1.7%), where the percentages are of those energies' mean size. The clean slab has no moment in rev-vdW-DF2, but r²SCAN+rVV10 has a magnetic state that is 2 meV an atom lower, which isn't used.", "method": "Plane-wave PAW DFT in our DFT code. rev-vdW-DF2 made the structures and vibrations, from starts that learned potentials proposed, and r²SCAN+rVV10, optB88-vdW and RPBE are single points on those structures. optB88-vdW is close kin to rev-vdW-DF2, so their agreement shows little, and RPBE has no dispersion, so it binds large fragments too weakly. A star marks what is adsorbed. Each fragment is alone in its cell on a clean face, where a film that grows is crowded and rough. Energies are electronic, with no zero-point energy unless they say so. The slab is Rh72, with its lowest 36 atoms held, in a cell of 1.07 nm² by 25 Å, with a dipole correction. Its k-mesh is 2×2 shifted for structures and 3×3 for energies, which are extrapolated from a Gaussian smearing of 0.2 eV. Each energy had a search for lower electronic states. rev-vdW-DF2's also tested for a magnet, and the other methods have spin only where it found one. Wavenumbers are with the slab held still, so by the reduced mass the stretch of a bond to one of its atoms is too low, by up to about half where that atom is much the lighter. Reactants and products are each at their lowest found, and apart, from runs that aren't among those timed here. Free molecules and solids were relaxed in rev-vdW-DF2 too, in cells and meshes of their own, and each method has one cutoff for them and the slab. Atoms count as bonded within 1.22 times the sum of their covalent radii plus 0.1 Å, and hollows of different stacking aren't told apart.", "search": "The learned potential PET-MAD began 18 scans and 40 guesses with the bonds half made, and refined the lowest, which it also tried at 24 other places. Another learned potential climbed from 32 copies of the lowest tops. DFT tried 4 of the lowest paths, and a lower one may exist. Moves between sites and conformers are taken to be faster than the step. One calculator jumped between all these structures, which is the likely cause of any warning on its trajectory's energy.", "known_errors": ["Against 15 barriers of small molecules on Ru, Rh, Ir and NiAl, derived from measurements (three are those of functionals that match molecular beams, one of them RPBE), the mean absolute error was 0.41 eV (46% of the mean size) in rev-vdW-DF2, 0.50 (55%) in r²SCAN+rVV10, 0.35 (39%) in optB88-vdW and 0.16 (18%) in RPBE. On average rev-vdW-DF2 put the 7 from the gas 0.56 eV (77%) too low, the 5 splittings on the surface 0.29 eV (31%) too low and the 3 recombinations 0.28 eV (22%) too high. In rev-vdW-DF2, 29 differences between them of over 0.2 eV (0.87 on average) were 58% off, and 86% had the right sign. So rev-vdW-DF2 missed our pass mark (0.2 eV and 25%, with differences under 50% off and 85% right in sign). RPBE met it. Trends between faces are barely tested. No measured case had a halogen, a precursor or a large ligand, or was on Mo or a silicide.", "A random 162 steps were searched again on PET-MAD alone, about three times as hard and from another seed. In rev-vdW-DF2 its top was over 0.1 eV lower (about 14% of a typical barrier) in 24, and that much higher in 11. Only 10 of the lower ones were converged saddles that lead to the products, and those were at most 0.5 eV lower.", "As a test of the program alone, VASP made r²SCAN+rVV10 single points on the same structures for 1099 steps of smaller fragments without spin. Its barriers differed from our DFT code's by a mean 0.004 eV (0.6% of their mean size), and by at most 0.03."], "outcome": "The top is a saddle that was converged on DFT's forces, with a negative curvature along its mode. DFT relaxations from its two sides gave the structures before and after it. Those could stop at 0.05 eV/Å, so either may be a shelf and no true minimum.", "top_above_the_reactants_eV": {"rev-vdW-DF2": 0.14, "r²SCAN+rVV10": 0.13, "optB88-vdW": 0.16, "RPBE": 0.14, "range": "0.03 eV, 21% of their mean size (0.03 eV without RPBE)"}, "top_above_the_free_molecule_eV": {"rev-vdW-DF2": -1.93, "r²SCAN+rVV10": -2.3, "optB88-vdW": -1.81, "RPBE": -0.96, "range": "1.34 eV, 77% of their mean size (0.49 eV without RPBE)", "signs": "agree"}, "reaction_energy_eV": {"rev-vdW-DF2": -0.25, "r²SCAN+rVV10": -0.32, "optB88-vdW": -0.22, "RPBE": 0.04, "range": "0.36 eV, 173% of their mean size (0.10 eV without RPBE)", "signs": "differ, but only by RPBE's"}, "rates": {"about": "By transition-state theory, at kT/h over the highest in free energy of the top and the two sides, with no tunnelling, diffusion or count of equivalent paths. Where two fragments meet, a constant is per site, and is to be multiplied by both coverages. The adsorbate's atoms vibrate harmonically on a rigid slab, with imaginary modes and those under 50 cm⁻¹ raised to that, which understates the entropy of what is loosely bound.", "°C": [200, 300, 400], "forward": {"rev-vdW-DF2_zero_point_change_to_the_top_eV": -0.08, "rev-vdW-DF2_prefactor_over_the_top_at_300_°C_per_s": "1.3e+13", "log10_rate_constant_per_s": {"rev-vdW-DF2": [12.3, 12.6, 12.7], "r²SCAN+rVV10": [12.5, 12.7, 12.8], "optB88-vdW": [12.2, 12.4, 12.6], "RPBE": [12.4, 12.6, 12.7], "range": [0.3, 0.3, 0.2], "range_without_RPBE": [0.3, 0.3, 0.2]}}, "backward": {"rev-vdW-DF2_zero_point_change_to_the_top_eV": 0.0, "rev-vdW-DF2_prefactor_over_the_top_at_300_°C_per_s": "8.9e+12", "log10_rate_constant_per_s": {"rev-vdW-DF2": [8.8, 9.5, 10.1], "r²SCAN+rVV10": [8.2, 9.1, 9.7], "optB88-vdW": [9.0, 9.7, 10.2], "RPBE": [11.9, 12.1, 12.3], "range": [3.7, 3.0, 2.6], "range_without_RPBE": [0.8, 0.6, 0.5]}}, "from_the_gas": {"about": "Of an ideal gas that is trapped at every collision, and then either leaves or takes this step, on 15 sites a nm².", "collisions_per_site_and_s_at_10_Pa": [8900.0, 8100.0, 7400.0], "log10_chance_per_collision": {"rev-vdW-DF2": [0.0, 0.0, 0.0], "r²SCAN+rVV10": [0.0, 0.0, 0.0], "optB88-vdW": [0.0, 0.0, 0.0], "RPBE": [0.0, 0.0, 0.0], "range": [0.0, 0.0, 0.0], "range_without_RPBE": [0.0, 0.0, 0.0]}}}, "in_rev-vdW-DF2": {"apart": {"BHCl2*": "Cl to 1 Rh (×2); B to 3 Rh; H to 1 Rh", "BCl2*": "Cl to 2 Rh; B to 2 Rh; Cl to 1 Rh", "H*": "H to 2 Rh"}, "along_the_path": {"before": {"eV_against_the_top_on_the_structures_mesh": -0.14, "parting_B2–H3_Å": 1.34, "bonded": "Cl to 1 Rh (×2); B to 3 Rh; H to 1 Rh"}, "top": {"eV_against_the_top_on_the_structures_mesh": 0.0, "parting_B2–H3_Å": 1.91, "bonded": "Cl to 1 Rh (×2); B to 3 Rh; H to 1 Rh"}, "after": {"eV_against_the_top_on_the_structures_mesh": -0.19, "parting_B2–H3_Å": 2.87, "bonded": "Cl to 1 Rh (×2); B to 3 Rh; H to 2 Rh"}}, "at_the_top": {"bonds_to_the_slab_Å": {"Cl1–Rh(s)": [2.47], "B2–Rh(s)": [2.04, 2.15, 2.49], "H3–Rh(s)": [1.6], "Cl4–Rh(s)": [2.56]}, "own_bonds_Å": {"Cl1–B2": 1.87, "B2–Cl4": 1.84}, "bader_charge_e": -0.15, "bader_charges_e": {"Cl1": -0.55, "B2": 1.09, "H3": -0.09, "Cl4": -0.59}, "work_function_eV": {"clean": 5.15, "with_it": 5.19}, "d_band_centre_of_the_bonded_atoms_when_clean_eV": -1.69, "largest_move_of_a_slab_atom_Å": 0.13, "wavenumbers_cm-1": "393i 53 88 110 144 174 288 362 376 603 677 1901", "structure_Å": "Cl1 0.00 0.00 2.51; B2 0.19 -1.49 1.39; H3 2.00 -2.05 1.65; Cl4 -0.90 -2.90 1.88; Rh(s) -0.42 0.11 0.08; Rh(s) -0.75 -2.54 -0.66; Rh(s) 1.75 -1.72 0.09"}}, "notes": ["No barrier was sought between the gas and its adsorbed state."], "run_times": ["a search for a fragment's poses with the learned potential PET-MAD (76 atoms): 780 s on 16 vCPUs (Intel Xeon).", "a search for a step's saddles with the learned potential PET-MAD (76 atoms): 1,197 s on 16 vCPUs (Intel Xeon).", "rev-vdW-DF2 search for a saddle and its ends in our DFT code, with the learned potential PET-MAD choosing the steps, 2 runs (76 atoms): 609 to 1,535 s each on 16 vCPUs (AMD EPYC, Intel Xeon).", "rev-vdW-DF2 relaxation of a slab in our DFT code (72 atoms): 34 s on 16 vCPUs (AMD EPYC).", "rev-vdW-DF2 single point on a slab in our DFT code, with a search for lower electronic states, 3 runs (72 to 76 atoms): 25 to 417 s each on 16 vCPUs (AMD EPYC).", "r²SCAN+rVV10 single point on a slab in our DFT code, with a search for lower electronic states, 2 runs (72 to 76 atoms): 122 to 295 s each on 16 vCPUs (AMD EPYC, Intel Xeon).", "optB88-vdW single point on a slab in our DFT code, with a search for lower electronic states, 2 runs (72 to 76 atoms): 38 to 277 s each on 16 vCPUs (AMD EPYC, Intel Xeon).", "RPBE single point on a slab in our DFT code, with a search for lower electronic states, 2 runs (72 to 76 atoms): 29 to 41 s each on 16 vCPUs (AMD EPYC).", "searches for saddles and their ends with a learned potential, and not DFT (76 atoms): 15 s on one shared H100.", "rev-vdW-DF2 force constants of an adsorbate by finite differences in our DFT code (76 atoms): 1,270 s on 16 vCPUs (Intel Xeon)."]}